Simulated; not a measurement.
{"formula": "Na2CeCo3F12", "space_group": "R-3m", "property": "electric field gradients and quadrupole couplings", "method": {"name": "r²SCAN+U (U = 1 eV on Ce and 2.3 eV on Co)", "program": "dft", "known_error": "In our tests on 74 crystals, none a known magnet or with a U, 83 quadrupole couplings lay typically 10% from the measured ones, but small ones can be far off, and in four salts with nearly degenerate d orbitals Fe's Mössbauer splittings were mostly 1.6 to 3 times too large."}, "notes": ["The gradients are for atoms at rest. Vzz is the tensor's principal value of largest size. A coupling is the size of eQVzz/h, for the isotope's tabulated quadrupole moment Q (Stone, IAEA, INDC(NDS)-0833, 2021). A site's number counts its element's sites in the structure's order.", "Spin–orbit coupling is left out, which can move the gradients at and beside Ce. In our tests it moved some heavy elements' by next to nothing, and Bi's in Bi₂Se₃ by over half.", "The gradients are those of the magnetic state, whose order, uneven filling of the orbitals or slight distortion can give a site a gradient or an asymmetry that the structure's symmetry forbids. Where it makes a site's atoms differ, the largest is given. An NQR line leaves out the hyperfine field of that order, which would split it.", "The remaining notes are on the crystal's structure and ground state.", "A non-collinear magnetic order, of which none was calculated, may be lower.", "In our tests on five chlorides and bromides, the gap in r²SCAN with a U was up to 1.5 eV too narrow. We have tested no fluoride, whose gap may be several eV too narrow.", "r²SCAN+U can choose the wrong magnetic order, or give one to a crystal that really has none."], "caution": "Some of these results are doubtful; see the notes after them.", "structure": {"cell": {"a": 6.848, "c": 21.109}, "sites": [["Na", "6c", 0, 0, 0.423], ["Ce", "3a", 0, 0, 0], ["Co", "9d", 0.5, 0, 0.5], ["F", "18h", 0.1363, 0.8637, 0.1993], ["F", "18h", 0.141, 0.859, 0.0651]], "relaxed_in": "r²SCAN+U (U = 1 eV on Ce and 2.3 eV on Co)", "starting_structure": "a calculated one from the Alexandria database"}, "values": {"sites": {"Na": {"Vzz_1e21_V_per_m2": 1.77, "asymmetry": 0.0, "Vzz_axis": "along c", "isotope": "23Na", "quadrupole_coupling_size_MHz": 4.45, "highest_NQR_line_MHz": 2.23}, "Ce": {"Vzz_1e21_V_per_m2": null}, "Co": {"Vzz_1e21_V_per_m2": 6.67, "asymmetry": 0.86, "isotope": "59Co", "quadrupole_coupling_size_MHz": 67.7, "highest_NQR_line_MHz": 13.4}, "F1": {"Vzz_1e21_V_per_m2": 7.12, "asymmetry": 0.95}, "F2": {"Vzz_1e21_V_per_m2": 1.87, "asymmetry": 0.93}}}, "ground_state": {"method": "r²SCAN+U", "program": "dft", "energy_above_hull_meV_per_atom": 176, "magnetic_order": "ferrimagnetic", "kind_of_order_is_decided_in_this_method": false}, "notes_on_the_results": {"notes": ["In 10²¹ V/m², Vzz comes out as −18.0 (asymmetry 0.00) at Ce. That isn't given as a value, since the f shell may be partly filled, and this calculation can't be relied on for which of its orbitals are filled.", "Where the asymmetry is near 1, Vzz's sign and axis say little.", "The remaining notes are on the crystal's structure and ground state.", "The magnetic order is undecided, since the lowest states are too close to rank with confidence.", "The gap depends on the order: in r²SCAN+U and on the same k-points, another state, with opposed spins and no net moment, has a gap that is 0.07 eV wider.", "The electrons with a U may settle in several states, and this is the lowest that a search found in this cell."]}, "run_times": {"this_property": ["r²SCAN+U single point with electric field gradients (18 atoms, 200 k-points, spin-polarised): 2.1 min on 16 vCPUs (Intel Xeon)."]}}